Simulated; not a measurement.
{"formula": "C5H4LiNO3S", "space_group": "P-1", "property": "electric field gradients and quadrupole couplings", "method": {"name": "r²SCAN+rVV10", "program": "dft", "known_error": "In our tests on 74 crystals, 83 quadrupole couplings of various elements lay typically 10% from the measured ones, and within 25% four times in five, though small ones can be far off."}, "notes": ["The gradients are for atoms at rest. Vzz is the tensor's principal value of largest size. A coupling is the size of eQVzz/h, for the isotope's tabulated quadrupole moment Q (Stone, IAEA, INDC(NDS)-0833, 2021). A site's number counts its element's sites in the structure's order.", "Our tests had no ²H, and no ¹⁴N in a molecule. Where water or a CH₃, NH₃ or NH₄ group turns, a measured coupling is an average, and can be far smaller.", "The remaining notes are on the crystal's structure and ground state.", "The gap in r²SCAN+rVV10 is typically 20 to 30% too narrow, by our tests."], "values": {"sites": {"Li1": {"Vzz_1e21_V_per_m2": -0.068, "asymmetry": 0.34, "isotope": "7Li", "quadrupole_coupling_size_MHz": 0.066, "highest_NQR_line_MHz": 0.033}, "Li2": {"Vzz_1e21_V_per_m2": -0.076, "asymmetry": 0.35, "isotope": "7Li", "quadrupole_coupling_size_MHz": 0.074, "highest_NQR_line_MHz": 0.038}, "C1": {"Vzz_1e21_V_per_m2": 4.03, "asymmetry": 0.14}, "C2": {"Vzz_1e21_V_per_m2": 3.36, "asymmetry": 0.65}, "C3": {"Vzz_1e21_V_per_m2": -2.06, "asymmetry": 0.59}, "C4": {"Vzz_1e21_V_per_m2": -2.08, "asymmetry": 0.63}, "C5": {"Vzz_1e21_V_per_m2": 3.78, "asymmetry": 0.15}, "C6": {"Vzz_1e21_V_per_m2": 3.37, "asymmetry": 0.66}, "C7": {"Vzz_1e21_V_per_m2": 2.92, "asymmetry": 0.13}, "C8": {"Vzz_1e21_V_per_m2": 3.08, "asymmetry": 0.04}, "C9": {"Vzz_1e21_V_per_m2": 3.0, "asymmetry": 0.65}, "C10": {"Vzz_1e21_V_per_m2": 3.07, "asymmetry": 0.6}, "O1": {"Vzz_1e21_V_per_m2": 12.1, "asymmetry": 0.13, "isotope": "17O", "quadrupole_coupling_size_MHz": 7.52, "highest_NQR_line_MHz": 2.25}, "O2": {"Vzz_1e21_V_per_m2": 12.2, "asymmetry": 0.16, "isotope": "17O", "quadrupole_coupling_size_MHz": 7.55, "highest_NQR_line_MHz": 2.25}, "O3": {"Vzz_1e21_V_per_m2": 12.3, "asymmetry": 0.16, "isotope": "17O", "quadrupole_coupling_size_MHz": 7.64, "highest_NQR_line_MHz": 2.28}, "O4": {"Vzz_1e21_V_per_m2": 12.3, "asymmetry": 0.2, "isotope": "17O", "quadrupole_coupling_size_MHz": 7.61, "highest_NQR_line_MHz": 2.26}, "O5": {"Vzz_1e21_V_per_m2": 12.3, "asymmetry": 0.14, "isotope": "17O", "quadrupole_coupling_size_MHz": 7.59, "highest_NQR_line_MHz": 2.27}, "O6": {"Vzz_1e21_V_per_m2": 12.4, "asymmetry": 0.17, "isotope": "17O", "quadrupole_coupling_size_MHz": 7.67, "highest_NQR_line_MHz": 2.29}, "N1": {"Vzz_1e21_V_per_m2": -9.01, "asymmetry": 0.28, "Vzz_axis": "at 58° to its shortest bond (to C)", "isotope": "14N", "quadrupole_coupling_size_MHz": 4.45, "highest_NQR_line_MHz": 3.65}, "N2": {"Vzz_1e21_V_per_m2": -9.17, "asymmetry": 0.26, "Vzz_axis": "at 60° to its shortest bond (to C)", "isotope": "14N", "quadrupole_coupling_size_MHz": 4.53, "highest_NQR_line_MHz": 3.69}, "H1": {"Vzz_1e21_V_per_m2": 2.89, "asymmetry": 0.05, "isotope": "2H", "quadrupole_coupling_size_MHz": 0.2, "highest_NQR_line_MHz": 0.152}, "H2": {"Vzz_1e21_V_per_m2": 2.82, "asymmetry": 0.07, "isotope": "2H", "quadrupole_coupling_size_MHz": 0.195, "highest_NQR_line_MHz": 0.15}, "H3": {"Vzz_1e21_V_per_m2": 2.81, "asymmetry": 0.04, "isotope": "2H", "quadrupole_coupling_size_MHz": 0.194, "highest_NQR_line_MHz": 0.147}, "H4": {"Vzz_1e21_V_per_m2": 2.77, "asymmetry": 0.07, "isotope": "2H", "quadrupole_coupling_size_MHz": 0.191, "highest_NQR_line_MHz": 0.147}, "H5": {"Vzz_1e21_V_per_m2": 2.9, "asymmetry": 0.04, "isotope": "2H", "quadrupole_coupling_size_MHz": 0.201, "highest_NQR_line_MHz": 0.153}, "H6": {"Vzz_1e21_V_per_m2": 2.89, "asymmetry": 0.05, "isotope": "2H", "quadrupole_coupling_size_MHz": 0.2, "highest_NQR_line_MHz": 0.152}, "H7": {"Vzz_1e21_V_per_m2": 2.77, "asymmetry": 0.06, "isotope": "2H", "quadrupole_coupling_size_MHz": 0.192, "highest_NQR_line_MHz": 0.147}, "H8": {"Vzz_1e21_V_per_m2": 2.81, "asymmetry": 0.05, "isotope": "2H", "quadrupole_coupling_size_MHz": 0.194, "highest_NQR_line_MHz": 0.148}, "S1": {"Vzz_1e21_V_per_m2": -0.66, "asymmetry": 0.31, "isotope": "33S", "quadrupole_coupling_size_MHz": 1.11, "highest_NQR_line_MHz": 0.563}, "S2": {"Vzz_1e21_V_per_m2": -0.58, "asymmetry": 0.65, "isotope": "33S", "quadrupole_coupling_size_MHz": 0.975, "highest_NQR_line_MHz": 0.521}}}, "structure": {"cell": {"a": 7.587, "b": 8.715, "c": 10.212, "alpha": 80.5, "beta": 72.17, "gamma": 82.03}, "sites": [["Li", "2i", 0.0505, 0.1727, 0.1116], ["Li", "2i", 0.1229, 0.3202, 0.6238], ["C", "2i", 0.2705, 0.947, 0.4072], ["C", "2i", 0.2624, 0.4303, 0.905], ["C", "2i", 0.2994, 0.798, 0.4744], ["C", "2i", 0.3935, 0.7096, 0.1], ["C", "2i", 0.4072, 0.5644, 0.1785], ["C", "2i", 0.399, 0.0525, 0.6812], ["C", "2i", 0.425, 0.0236, 0.3294], ["C", "2i", 0.4163, 0.5066, 0.825], ["C", "2i", 0.445, 0.2233, 0.9787], ["C", "2i", 0.4802, 0.7307, 0.4596], ["O", "2i", 0.0376, 0.7123, 0.196], ["O", "2i", 0.0398, 0.2631, 0.483], ["O", "2i", 0.0631, 0.7467, 0.7169], ["O", "2i", 0.1655, 0.8151, 0.9544], ["O", "2i", 0.1827, 0.5302, 0.5818], ["O", "2i", 0.171, 0.9632, 0.1346], ["N", "2i", 0.2749, 0.2912, 0.9819], ["N", "2i", 0.3714, 0.1971, 0.6175], ["H", "2i", 0.1321, 1.0021, 0.4138], ["H", "2i", 0.1237, 0.4821, 0.9059], ["H", "2i", 0.2827, 0.5099, 0.2402], ["H", "2i", 0.2756, -0.0032, 0.7435], ["H", "2i", 0.4081, 0.1409, 0.277], ["H", "2i", 0.3951, 0.6201, 0.7675], ["H", "2i", 0.4512, 0.1108, 0.0419], ["H", "2i", 0.5072, 0.6142, 0.5102], ["S", "2i", 0.1107, 0.6942, 0.5808], ["S", "2i", 0.1737, 0.8084, 0.0965]], "relaxed_in": "r²SCAN+rVV10", "starting_structure": "a measured one from the Crystallography Open Database"}, "ground_state": {"method": "r²SCAN+rVV10", "program": "dft", "energy_above_hull_meV_per_atom": 225, "magnetic_order": "none"}, "notes_on_the_results": {"notes": ["By Löwdin's projections, N1's p orbital along the axis of Vzz holds 1.61 electrons, and the two across it 1.16 each on average; N2's p orbital along the axis of Vzz holds 1.62 electrons, and the two across it 1.16 each on average. These counts move charge from anions to cations, so they compare only between sites with like neighbours, and to about 0.03 electron. In our tests such counts followed large changes of a gradient, but not always those of about 10%."]}, "run_times": {"this_property": ["r²SCAN+rVV10 single point with electric field gradients (60 atoms, 75 k-points): 29 s on 16 vCPUs (AMD EPYC).", "r²SCAN+rVV10 single point (60 atoms, 75 k-points): 60 s on 16 vCPUs (AMD EPYC).", "Together these used 24 vCPU-minutes."]}}